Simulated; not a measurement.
{"formula": "CuGeO3", "space_group": "P2_1/c", "property": "magnetic ordering temperature, exchange couplings and magnons", "method": {"name": "r²SCAN fit to collinear orders' energies, with a classical Monte Carlo", "program": "The DFT code and UppASD 6.0.2", "known_error": "Our tests had too few crystals with such spins to give its error."}, "notes": ["These values belong to the calculated collinear order, which may well not be the real one, and another order would have others.", "The couplings are from the energies of collinear orders, with the relaxed crystal held. 25 runs were made, in cells of up to 40 atoms. The k-meshes have 24 to 48 points.", "This fit gave KCuF₃ five times its measured temperature, so with spins on Cu its temperatures may be far too high.", "The Curie–Weiss temperature is much rougher than an ordering temperature, and can have the wrong sign where couplings compete.", "A coupling's neighbours are the number of such pairs that an atom of its first site has, on average.", "With the same couplings, quantum spins S would have mean-field and Curie–Weiss temperatures (S + 1)/S times as large as these classical ones.", "An element's sites are numbered as they come in the structure.", "The remaining notes are on the crystal's structure and ground state.", "A real form can lie above another if it is made at high pressure or temperature. DFT can also misrank two forms, as r²SCAN puts rutile above anatase, and hcp Co above bcc.", "r²SCAN can choose the wrong magnetic order, or give one to a crystal that really has none."], "caution": "Some of these results are doubtful; see the notes after them.", "structure": {"cell": {"a": 4.854, "b": 6.745, "c": 6.253, "beta": 93.64}, "sites": [["Cu", "2a", 0, 0, 0], ["Cu", "2c", 0, 0, 0.5], ["Ge", "4e", 0.4966, 0.2027, 0.2534], ["O", "4e", 0.1517, 0.1133, 0.2541], ["O", "4e", 0.3286, 0.697, 0.5004], ["O", "4e", 0.3421, 0.0449, 0.6837]], "relaxed_in": "r²SCAN", "starting_structure": "a calculated one from the Materials Project"}, "values": {"neel_temperature_K": null, "mean_field_temperature_K": 16, "curie_weiss_temperature_K": -5.9, "model_keeps_the_order": null, "magnon_bandwidth_meV": null, "mean_spins_with_what_they_induce_μB": {"Cu1": 1.0, "Cu2": 1.0}, "chief_couplings": [{"pair": "Cu1–Cu2", "distance_Å": 3.13, "neighbours": 2, "spins": "opposed", "J_meV": -1.4}, {"pair": "Cu1–Cu2", "distance_Å": 3.37, "neighbours": 2, "spins": "opposed", "J_meV": 0.14}, {"pair": "Cu1–Cu2", "distance_Å": 5.6, "neighbours": 2, "spins": "parallel", "J_meV": 0.25}, {"pair": "Cu1–Cu2", "distance_Å": 5.91, "neighbours": 2, "spins": "parallel", "J_meV": 0.09}, {"pair": "Cu1–Cu2", "distance_Å": 7.1, "neighbours": 2, "spins": "opposed", "J_meV": -0.12}, {"pair": "Cu1–Cu2", "distance_Å": 7.43, "neighbours": 2, "spins": "opposed", "J_meV": -0.15}, {"pair": "Cu1–Cu1", "distance_Å": 4.6, "neighbours": 4, "spins": "parallel", "J_meV": 0.18}, {"pair": "Cu1–Cu1", "distance_Å": 6.25, "neighbours": 2, "spins": "parallel", "J_meV": -0.12}, {"pair": "Cu1–Cu1", "distance_Å": 6.54, "neighbours": 4, "spins": "opposed", "J_meV": -0.26}, {"pair": "Cu1–Cu1", "distance_Å": 6.74, "neighbours": 2, "spins": "parallel", "J_meV": -0.21}, {"pair": "Cu2–Cu2", "distance_Å": 4.6, "neighbours": 4, "spins": "parallel", "J_meV": 0.24}, {"pair": "Cu2–Cu2", "distance_Å": 4.85, "neighbours": 2, "spins": "opposed", "J_meV": 0.49}, {"pair": "Cu2–Cu2", "distance_Å": 6.25, "neighbours": 2, "spins": "parallel", "J_meV": 0.07}, {"pair": "Cu2–Cu2", "distance_Å": 6.54, "neighbours": 4, "spins": "opposed", "J_meV": 0.14}]}, "ground_state": {"method": "r²SCAN", "program": "dft", "energy_above_hull_meV_per_atom": 80, "magnetic_order": "antiferromagnetic", "kind_of_order_is_decided_in_this_method": false}, "notes_on_the_results": {"notes": ["They are fitted to E = −Σ J e·e over pairs of unit vectors, so a positive J favours parallel spins. There are 16 couplings, out to 7.4 Å, which take in those of longer bonds. Of the couplings, 2 are too small to tell from none, and taken as none. The fit has no separate term for 5 bonds within that reach. The fit misses the energies by 0.01 meV per spin, where those energies span 4.7 meV per spin.", "All of one atom's couplings add up to: Cu1 +4.84, Cu2 +3.27 meV. In such a sum each counts as positive where it favours this order. In the model, parallel spins lie 2.8 meV per spin above this order, with the structure held.", "Cooled in UppASD, the model ends in a spiral or canted state, 0.01 meV per spin below this order. That gain is 0.4% of the cooled state's energy. In that state the Cu2–Cu2 pairs at 4.85 Å that are opposed in this order have a mean cosine of −0.60, and the Cu2–Cu2 pairs at 6.54 Å that are opposed in this order have a mean cosine of −0.60. The gain is under twice what the fit misses its own energies by, so it doesn't show which state is really lower.", "In a classical Monte Carlo (UppASD) the cooled state orders at 10 K, against 16 K in mean field. Since that state isn't the collinear order that was calculated, only the mean-field figure, which is nearly the same for both, is given as a value.", "The remaining notes are on the crystal's structure and ground state.", "Another structure of this formula, a measured one (COD 1539510) in space group Pmma, lies 44 meV per atom below the crystal.", "The magnetic order is undecided, since the lowest states are too close to rank with confidence.", "Without a U, the gap in r²SCAN of a compound with moments on an open d shell can be several times too narrow."]}, "run_times": {"this_property": ["r²SCAN single point, 23 runs (spin-polarised): from 10 s (20 atoms, 48 k-points) to 41 s (40 atoms, 24 k-points) on 16 vCPUs, summing to 7.7 min.", "r²SCAN single point, 2 runs (20 atoms, 48 k-points, spin-polarised): 61 to 63 s each on 4 vCPUs (Intel Xeon).", "UppASD, classical Heisenberg Monte Carlo temperature scan with the model's ground state (8 spins and 96 couplings per cell, supercells of some thousands of spins): 32 s on 16 vCPUs (AMD EPYC).", "Together these used 2.3 vCPU-hours."]}}